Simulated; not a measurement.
{"subject": "A step of wet etching: the Si–N bond of Si(NHSiH₃)₂(OH)–NHSiH₃, attacked in water by HF, with 3 further water molecules", "context": "The cluster is a free molecule that stands for one site of silicon nitride, with no lattice to hold it. The etchant is met in dilute HF. Clusters and etchants are crossed systematically, so this needn't be a workable etch, and one step's rate isn't a film's etch rate.", "cluster_smiles": "O[Si:1](N[SiH3])(N[SiH3])[NH:2][SiH3]", "etchant_smiles": "[FH:3]", "numbered_atoms": "1 is the centre, 2 leaves it, and 3 or an atom like it attacks. Protons on N, O, S and halogens are free to move, so the names are of the starting forms.", "total_charge": 0, "method": {"search": "A learned potential (OrbMol-v2), with a correction for the solvent that we fitted to DFT, searched at random for the complexes, intermediates and saddles, with protons passing directly or by way of the other molecules. It kept only paths on which the named etchant breaks the named bond, though a water may bind the centre too, and which leave the cluster's other bonds whole. So an attack by another of the molecules, on another bond or on a capping group may be faster. Most of that search ran on a quicker network that we taught to copy the potential, which then refined the lowest. All structures are closed shells, so no path by way of radicals, or of the solid's own electrons and holes, was searched.", "structures_and_vibrations": "B3LYP-D4 in PySCF, in a C-PCM continuum of water with SMD's radii (but at least 2 Å for metals), then converged the lowest candidates, followed each saddle downhill to both its ends by relaxations in short steps, and gave the vibrations, by differences of its forces. Its basis is def2-SVP on H to F, and def2-TZVP on heavier atoms without the main groups' f functions, with diffuse functions on N, chalcogens and halogens. Every structure, vibration and energy here is from DFT or beyond. ", "energies": "Final energies are single points by PySCF, in the def2-TZVPD basis with density fitting, in SMD's continuum of water at 25 °C, with SMD18's radii for Br and I and at least 2 Å for each metal. Elements past Kr have def2's scalar-relativistic core potentials, and there is no other relativity, no spin–orbit coupling and no counterpoise correction. The second continuum is C-PCM, with 1.2 times the van der Waals radii (1.32 Å for H, and at least 2.4 Å for metals) and no surface tensions. The values in a vacuum are on the same structures. There most ions with two or more negative charges don't bind their last electrons, which only the basis holds in. CCSD(T) is a composite estimate of its basis limit in a vacuum, with ωB97M-V's solvation energy added: Hartree–Fock in quadruple zeta, MP2's correlation extrapolated from triple and quadruple zeta (both by PySCF), and Psi4's DLPNO-CCSD(T) less its local MP2 in triple zeta, with its normal cut-offs, but for a tight one on pairs and looser ones on triples. The bases are jun-cc-pV(n+d)Z for H, B to F and Al to Cl, cc-pwCVnZ for the d block, and aug-cc-pwCVnZ less its highest diffuse shell for the heavier p block, with core potentials from Cu on. The d block's outer cores and the heavier p block's d shells are correlated, and other cores are frozen. On 14 small reactions of ours, the local approximation was 0.014 eV (0.6% of their mean size) from canonical CCSD(T) on average, and at most 0.04 eV (3%), and bound every complex a little too weakly.", "charges_and_bond_orders": "Charges, Wiberg's bond orders (both in intrinsic atomic orbitals) and frontier levels are ωB97M-V's in SMD. Atoms are numbered by their lines in that point's own structure, and angles are in degrees.", "free_energies": "A free energy adds to each method's energy the zero-point and thermal terms of a rigid rotor and harmonic oscillator, with Grimme's free-rotor entropy for soft modes, at 1 mol/L. Each state is the lowest arrangement that was found for it, with no symmetry number or entropy of conformers, so values are for one bond. Changes of conformer and of hydrogen bonds, the moves of protons away from an intermediate's centre or within the reactants' and products' complexes, and a metal's uptake of water are all taken to be fast.", "barriers_and_rates": "The barrier is the largest rise in free energy along the path, from the separate reactants, their complex, or any intermediate that is reached before that rise's top. B3LYP-D4, with estimated thermal terms, judges which minima off the path are so reached. But where such a minimum seemed deep enough to raise the barrier, and its way in lay within about 30 kJ/mol of that top, ωB97M-V at 25 °C settles it for all methods. Every method's barrier is along the path that is lowest by ωB97M-V, which needn't be its own lowest. Rates are Eyring's, with no tunnelling or recrossing. The continuum is that of pure water at 25 °C at every temperature, which is a rough stand-in for a hot or concentrated bath, and its own entropy is counted in the energy. Bringing molecules together costs a gas's entropy here, so a barrier from the separate reactants probably grows too fast with temperature, by roughly 15 kJ/mol in 100 K, and these rates give no reliable activation energy."}, "known_errors": "These calculations missed their check against measurements, in every method. On 31 measured rates of molecules in water, ωB97M-V's barriers are 13 kJ/mol (17%) off on average, which is over a hundredfold in rate. It orders 49 of 53 clearly different pairs of molecules' rates rightly, but its differences are about as far off as the measured ones are large. Against 19 etch rates of Si, Ge and their compounds, each taken as one site's barrier, it's 27 kJ/mol (30%) off, and orders only 16 of 21 clear pairs rightly, so it doesn't predict selectivities. Its 22 activation energies are 30 kJ/mol (51%) too low on average. No molecule tested an oxidation, fluoride's attack on Si, or any bond of Si or Ge but Si–O, and nothing tested HfO₂, ZrO₂, a low-k film or any III–V compound but AlN. For Si–N bonds, ωB97M-V's barriers are 38 kJ/mol (40%) too low on average against six etch rates of silicon nitride, and they wrongly make it faster than silica in dilute HF. In our own tests, three new searches in place of the one, with an earlier and less thorough way of following them up, moved 102 barriers by 4 kJ/mol (6%) on average, 13 of them by over 10, and by at most 26. Converging and vibrating the structures again in a triple-zeta basis on every atom moved 21 smaller cases' barriers by 1.2 kJ/mol (1.4%) on average, and by at most 4. The forces leave out the grid's response. Adding it, on a finer grid, moved 34 structures' free energies by 0.3 kJ/mol on average (0.4% of a typical barrier), and by at most 3.", "separate_reactants": {"about": "The zero of every level is the cluster alone at 1 mol/L, and the etchant together with its waters at 1 mol/L, each in the continuum.", "cluster": {"centre": "Si2", "centre's_charge": 1.81, "centre's_neighbours": [{"atoms": "Si2–N7", "group": "NH(Si), which leaves", "length_ang": 1.717, "bond_order": 0.75, "charge": -1.2, "hydrogen_bonds_accepted": 0}, {"atoms": "Si2–O1", "group": "OH", "length_ang": 1.654, "bond_order": 0.74, "charge": -0.91, "hydrogen_bonds_accepted": 0, "angle_from_the_leaving_atom": 113}, {"atoms": "Si2–N3", "group": "NH(Si)", "length_ang": 1.715, "bond_order": 0.76, "charge": -1.2, "hydrogen_bonds_accepted": 0, "angle_from_the_leaving_atom": 108}, {"atoms": "Si2–N5", "group": "NH(Si)", "length_ang": 1.712, "bond_order": 0.77, "charge": -1.2, "hydrogen_bonds_accepted": 0, "angle_from_the_leaving_atom": 109}], "highest_filled_eV": -9.811, "lowest_empty_eV": 0.802}, "etchant_with_its_waters": {"molecules": "HF + 3 H₂O", "highest_filled_eV": -11.694}}, "mechanism": "associative: the centre takes a new group, and the bond breaks afterwards", "lowest_path_found": [{"point": "the reactants' complex", "molecules": "Si₄H₁₄N₃O⁺ + F⁻ + 3 H₂O", "free_energy_at_25_C_kJ_per_mol": {"ωB97M-V": 32.5, "PBE0-D3(BJ)": 25.1, "r²SCAN-D4": 23.8, "LC-ωPBE-D3(BJ)": 29.0, "CCSD(T)": 37.2, "ωB97M-V in C-PCM": 36.5}, "energy_without_thermal_terms_by_ωB97M-V_kJ_per_mol": -28.8, "centre": "Si2", "centre's_charge": 1.81, "centre's_neighbours": [{"atoms": "Si2–N7", "group": "NH₂(Si), which leaves", "length_ang": 1.829, "bond_order": 0.56, "charge": -0.98, "hydrogen_bonds_accepted": 0}, {"atoms": "Si2–O1", "group": "OH", "length_ang": 1.612, "bond_order": 0.84, "charge": -0.93, "hydrogen_bonds_accepted": 0, "angle_from_the_leaving_atom": 106}, {"atoms": "Si2–N3", "group": "NH(Si)", "length_ang": 1.702, "bond_order": 0.8, "charge": -1.19, "hydrogen_bonds_accepted": 0, "angle_from_the_leaving_atom": 104}, {"atoms": "Si2–N5", "group": "NH(Si)", "length_ang": 1.697, "bond_order": 0.81, "charge": -1.19, "hydrogen_bonds_accepted": 0, "angle_from_the_leaving_atom": 110}]}, {"point": "saddle 1", "what": "Between the two ends of its descents, Si2–F9 forms.", "unstable_mode_per_cm": "92i", "that_mode_mostly_changes": ["Si2–F9"], "free_energy_at_25_C_kJ_per_mol": {"ωB97M-V": 45.4, "PBE0-D3(BJ)": 53.4, "r²SCAN-D4": 44.8, "LC-ωPBE-D3(BJ)": 49.1, "CCSD(T)": 52.6, "ωB97M-V in C-PCM": 55.2}, "energy_without_thermal_terms_by_ωB97M-V_kJ_per_mol": -20.5, "centre": "Si2", "centre's_charge": 1.79, "centre's_neighbours": [{"atoms": "Si2–N7", "group": "NH(Si), which leaves", "length_ang": 1.727, "bond_order": 0.74, "charge": -1.19, "hydrogen_bonds_accepted": 0}, {"atoms": "Si2–O1", "group": "OH", "length_ang": 1.643, "bond_order": 0.77, "charge": -0.88, "hydrogen_bonds_accepted": 0, "angle_from_the_leaving_atom": 99}, {"atoms": "Si2–N3", "group": "NH(Si)", "length_ang": 1.7, "bond_order": 0.82, "charge": -1.18, "hydrogen_bonds_accepted": 0, "angle_from_the_leaving_atom": 105}, {"atoms": "Si2–N5", "group": "NH₂(Si)", "length_ang": 1.842, "bond_order": 0.55, "charge": -0.95, "hydrogen_bonds_accepted": 0, "angle_from_the_leaving_atom": 102}, {"atoms": "Si2–F9", "group": "F", "length_ang": 2.333, "bond_order": 0.16, "charge": -0.65, "hydrogen_bonds_accepted": 2, "angle_from_the_leaving_atom": 173}]}, {"point": "intermediate 1", "what": "an adduct", "molecules": "Si₄H₁₄N₃OF + 3 H₂O", "free_energy_at_25_C_kJ_per_mol": {"ωB97M-V": -8.1, "PBE0-D3(BJ)": 0.7, "r²SCAN-D4": -9.3, "LC-ωPBE-D3(BJ)": -1.6, "CCSD(T)": -6.6, "ωB97M-V in C-PCM": -2.3}, "energy_without_thermal_terms_by_ωB97M-V_kJ_per_mol": -82.2, "note": "It's the same molecule as intermediate 2, but for its conformer and any protons away from the centre, with a like group named as the one that leaves. So no saddle need be crossed between them.", "centre": "Si2", "centre's_charge": 1.79, "centre's_neighbours": [{"atoms": "Si2–N7", "group": "NH(Si), which leaves", "length_ang": 1.732, "bond_order": 0.76, "charge": -1.18, "hydrogen_bonds_accepted": 0}, {"atoms": "Si2–O1", "group": "OH", "length_ang": 1.679, "bond_order": 0.68, "charge": -0.89, "hydrogen_bonds_accepted": 1, "angle_from_the_leaving_atom": 120}, {"atoms": "Si2–N3", "group": "NH(Si)", "length_ang": 1.733, "bond_order": 0.75, "charge": -1.18, "hydrogen_bonds_accepted": 0, "angle_from_the_leaving_atom": 122}, {"atoms": "Si2–N5", "group": "NH₂(Si)", "length_ang": 2.041, "bond_order": 0.39, "charge": -0.93, "hydrogen_bonds_accepted": 0, "angle_from_the_leaving_atom": 90}, {"atoms": "Si2–F9", "group": "F", "length_ang": 1.722, "bond_order": 0.47, "charge": -0.62, "hydrogen_bonds_accepted": 0, "angle_from_the_leaving_atom": 91}]}, {"point": "intermediate 2", "what": "an adduct", "molecules": "Si₄H₁₄N₃OF + 3 H₂O", "free_energy_at_25_C_kJ_per_mol": {"ωB97M-V": -4.8, "PBE0-D3(BJ)": 4.1, "r²SCAN-D4": -5.1, "LC-ωPBE-D3(BJ)": 1.0, "CCSD(T)": -4.2, "ωB97M-V in C-PCM": 2.1}, "energy_without_thermal_terms_by_ωB97M-V_kJ_per_mol": -80.3, "note": "It's the same molecule as intermediate 1, but for its conformer and any protons away from the centre, with a like group named as the one that leaves. So no saddle need be crossed between them.", "centre": "Si2", "centre's_charge": 1.79, "centre's_neighbours": [{"atoms": "Si2–N7", "group": "NH₂(Si), which leaves", "length_ang": 1.998, "bond_order": 0.42, "charge": -0.94, "hydrogen_bonds_accepted": 0}, {"atoms": "Si2–O1", "group": "OH", "length_ang": 1.692, "bond_order": 0.67, "charge": -0.86, "hydrogen_bonds_accepted": 1, "angle_from_the_leaving_atom": 85}, {"atoms": "Si2–N3", "group": "NH(Si)", "length_ang": 1.731, "bond_order": 0.76, "charge": -1.18, "hydrogen_bonds_accepted": 0, "angle_from_the_leaving_atom": 91}, {"atoms": "Si2–N5", "group": "NH(Si)", "length_ang": 1.746, "bond_order": 0.73, "charge": -1.17, "hydrogen_bonds_accepted": 1, "angle_from_the_leaving_atom": 91}, {"atoms": "Si2–F9", "group": "F", "length_ang": 1.728, "bond_order": 0.47, "charge": -0.62, "hydrogen_bonds_accepted": 0, "angle_from_the_leaving_atom": 177}]}, {"point": "saddle 2", "what": "Between the two ends of its descents, Si2–N7 breaks.", "unstable_mode_per_cm": "114i", "that_mode_mostly_changes": ["Si2–N7"], "free_energy_at_25_C_kJ_per_mol": {"ωB97M-V": 2.5, "PBE0-D3(BJ)": 11.3, "r²SCAN-D4": 1.6, "LC-ωPBE-D3(BJ)": 13.3, "CCSD(T)": 4.7, "ωB97M-V in C-PCM": 7.9}, "energy_without_thermal_terms_by_ωB97M-V_kJ_per_mol": -61.5, "centre": "Si2", "centre's_charge": 1.84, "centre's_neighbours": [{"atoms": "Si2–N7", "group": "NH₂(Si), which leaves", "length_ang": 2.56, "bond_order": 0.17, "charge": -1.0, "hydrogen_bonds_accepted": 0}, {"atoms": "Si2–O1", "group": "OH", "length_ang": 1.631, "bond_order": 0.78, "charge": -0.92, "hydrogen_bonds_accepted": 0, "angle_from_the_leaving_atom": 84}, {"atoms": "Si2–N3", "group": "NH(Si)", "length_ang": 1.713, "bond_order": 0.78, "charge": -1.18, "hydrogen_bonds_accepted": 0, "angle_from_the_leaving_atom": 83}, {"atoms": "Si2–N5", "group": "NH(Si)", "length_ang": 1.735, "bond_order": 0.74, "charge": -1.17, "hydrogen_bonds_accepted": 1, "angle_from_the_leaving_atom": 82}, {"atoms": "Si2–F9", "group": "F", "length_ang": 1.669, "bond_order": 0.53, "charge": -0.61, "hydrogen_bonds_accepted": 0, "angle_from_the_leaving_atom": 177}]}, {"point": "the products' complex", "molecules": "Si₃H₉N₂OF + SiH₅N + 3 H₂O", "free_energy_at_25_C_kJ_per_mol": {"ωB97M-V": -25.4, "PBE0-D3(BJ)": -23.5, "r²SCAN-D4": -30.4, "LC-ωPBE-D3(BJ)": -18.6, "CCSD(T)": -24.8, "ωB97M-V in C-PCM": -28.9}, "energy_without_thermal_terms_by_ωB97M-V_kJ_per_mol": -79.9, "centre": "Si2", "centre's_charge": 1.89, "centre's_neighbours": [{"atoms": "Si2–N7", "group": "NH₂(Si), which leaves", "length_ang": 3.602, "bond_order": 0, "charge": -1.0, "hydrogen_bonds_accepted": 1}, {"atoms": "Si2–O1", "group": "OH", "length_ang": 1.632, "bond_order": 0.77, "charge": -0.91, "hydrogen_bonds_accepted": 1}, {"atoms": "Si2–N3", "group": "NH(Si)", "length_ang": 1.705, "bond_order": 0.78, "charge": -1.2, "hydrogen_bonds_accepted": 0}, {"atoms": "Si2–N5", "group": "NH(Si)", "length_ang": 1.697, "bond_order": 0.81, "charge": -1.21, "hydrogen_bonds_accepted": 0}, {"atoms": "Si2–F9", "group": "F", "length_ang": 1.626, "bond_order": 0.6, "charge": -0.59, "hydrogen_bonds_accepted": 0}]}], "barrier": {"at_25_C_kJ_per_mol": {"ωB97M-V": 45.4, "PBE0-D3(BJ)": 53.4, "r²SCAN-D4": 44.8, "LC-ωPBE-D3(BJ)": 49.1, "CCSD(T)": 52.6, "ωB97M-V in C-PCM": 55.2}, "range_over_the_methods_kJ_per_mol": 10.4, "that_range_as_percent_of_ωB97M-V's_barrier": 23, "by_ωB97M-V_it_runs": "from the separate reactants to saddle 1", "its_parts_by_ωB97M-V_kJ_per_mol": {"energy_in_a_vacuum": -9.8, "the_continuum": -10.7, "zero_point_energy": 14.5, "thermal_enthalpy": 0.5, "minus_T_times_entropy": 50.8}, "the_same_rise_by_the_structures'_B3LYP-D4_kJ_per_mol": 55.9}, "rates": [{"celsius": 25, "barrier_by_ωB97M-V_kJ_per_mol": 45.4, "log10_of_the_rate_per_second_with_1_mol_per_L_of_etchant": {"ωB97M-V": 4.8, "PBE0-D3(BJ)": 3.4, "r²SCAN-D4": 5.0, "LC-ωPBE-D3(BJ)": 4.2, "CCSD(T)": 3.6, "ωB97M-V in C-PCM": 3.1}, "log10_of_the_dilute_rate_constant_from_the_separate_reactants_by_ωB97M-V_L_per_mol_s": 4.8}, {"celsius": 80, "barrier_by_ωB97M-V_kJ_per_mol": 55.4, "log10_of_the_rate_per_second_with_1_mol_per_L_of_etchant": {"ωB97M-V": 4.7, "PBE0-D3(BJ)": 3.5, "r²SCAN-D4": 4.8, "LC-ωPBE-D3(BJ)": 4.1, "CCSD(T)": 3.6, "ωB97M-V in C-PCM": 3.2}}], "another_path": {"mechanism": "associative: the centre takes a new group, and the bond breaks afterwards", "points": ["the reactants' complex", {"point": "saddle 3", "what": "Between the two ends of its descents, Si2–F9 forms.", "unstable_mode_per_cm": "136i", "that_mode_mostly_changes": ["Si2–F9"], "free_energy_at_25_C_kJ_per_mol": {"ωB97M-V": 54.1, "PBE0-D3(BJ)": 58.4, "r²SCAN-D4": 51.6, "LC-ωPBE-D3(BJ)": 56.4, "CCSD(T)": 61.1, "ωB97M-V in C-PCM": 58.9}, "energy_without_thermal_terms_by_ωB97M-V_kJ_per_mol": -16.5, "centre": "Si2", "centre's_charge": 1.79, "centre's_neighbours": [{"atoms": "Si2–N7", "group": "NH₂(Si), which leaves", "length_ang": 1.849, "bond_order": 0.54, "charge": -0.96, "hydrogen_bonds_accepted": 0}, {"atoms": "Si2–O1", "group": "OH", "length_ang": 1.635, "bond_order": 0.79, "charge": -0.89, "hydrogen_bonds_accepted": 0, "angle_from_the_leaving_atom": 111}, {"atoms": "Si2–N3", "group": "NH(Si)", "length_ang": 1.703, "bond_order": 0.82, "charge": -1.17, "hydrogen_bonds_accepted": 0, "angle_from_the_leaving_atom": 115}, {"atoms": "Si2–N5", "group": "NH(Si)", "length_ang": 1.742, "bond_order": 0.7, "charge": -1.19, "hydrogen_bonds_accepted": 0, "angle_from_the_leaving_atom": 99}, {"atoms": "Si2–F9", "group": "F", "length_ang": 2.275, "bond_order": 0.19, "charge": -0.67, "hydrogen_bonds_accepted": 2, "angle_from_the_leaving_atom": 76}]}, "intermediate 2", "saddle 2", "the products' complex"], "barrier_at_25_C_kJ_per_mol": {"ωB97M-V": 54.1, "PBE0-D3(BJ)": 58.4, "r²SCAN-D4": 51.6, "LC-ωPBE-D3(BJ)": 56.4, "CCSD(T)": 61.1, "ωB97M-V in C-PCM": 58.9}}, "net_reaction": {"about": "That bond's reaction with the neutral reagent, between separate molecules in the continuum with no explicit water, each at 1 mol/L but for water, which is pure. Against eight measured equilibria, ωB97M-V's net reactions are 28 kJ/mol (109%) too favourable for the four in which HF replaces a borate's OH, and 6 (47%) off on average for the rest. Against the NBS tables (Wagman et al., J. Phys. Chem. Ref. Data 11, Suppl. 2, 1982), ωB97M-V in SMD hydrates a lone HF 14 kJ/mol (43%) too weakly, and a water 4 kJ/mol (16%) too strongly, which by itself makes the side with HF too high.", "smiles": "F + O[Si](N[SiH3])(N[SiH3])N[SiH3] >> N[SiH3] + O[Si](F)(N[SiH3])N[SiH3]", "free_energy_at_25_C_kJ_per_mol": {"ωB97M-V": -74.9, "PBE0-D3(BJ)": -68.6, "r²SCAN-D4": -79.8, "LC-ωPBE-D3(BJ)": -66.6, "CCSD(T)": -74.7, "ωB97M-V in C-PCM": -76.6}, "energy_without_thermal_terms_by_ωB97M-V_kJ_per_mol": -65.8}, "other_saddles_or_held_points": {"about": "These are the structures' own B3LYP-D4 energies, with no thermal terms, above the reactants' complex. None is on the paths above.", "list": [{"between": ["intermediate 1", "an adduct"], "is_a_saddle": true, "energy_kJ_per_mol": 32.4, "changing_bonds_ang": ["N–H 1.47", "O–H 1.10"]}, {"between": ["the reactants' complex", "an adduct"], "is_a_saddle": true, "energy_kJ_per_mol": 48.4, "changing_bonds_ang": ["Si–F 2.23", "F–H 1.29", "O–H 1.47", "O–H 1.09", "O–H 1.05"]}]}, "starts_in_the_search": 9484, "series": ["Si(OH)–NHSiH₃, with NHSiH₃ or OSiH₃ on the centre, in which what changes is the number of OSiH₃ groups on the centre", "Si(OH)–NHSiH₃, with OH or NHSiH₃ on the centre, in which what changes is the number of NHSiH₃ groups on the centre", "Si(NHSiH₃)₂(OH)–NHSiH₃ with each etchant"], "structures_ang": {"the separate cluster": ["O -1.642 1.956 1.097", "Si -0.668 0.777 0.466", "N 0.678 0.468 1.483", "Si 1.317 -1.089 1.892", "N -0.124 1.355 -1.051", "Si 1.510 1.366 -1.620", "N -1.495 -0.709 0.227", "Si -1.572 -1.609 -1.249", "H -2.091 1.777 1.937", "H 1.152 1.270 1.901", "H 2.598 -0.873 2.610", "H 1.571 -1.911 0.683", "H 0.411 -1.870 2.775", "H -0.816 1.770 -1.677", "H 2.138 0.027 -1.495", "H 1.485 1.760 -3.050", "H 2.373 2.328 -0.883", "H -2.014 -1.101 1.014", "H -2.256 -2.893 -0.956", "H -2.333 -0.905 -2.315", "H -0.219 -1.894 -1.790"], "the reactants' complex": ["O 1.242 -0.516 1.042", "Si 0.035 0.493 0.693", "N -1.174 0.787 1.855", "Si -1.356 2.176 2.887", "N 0.732 1.961 0.205", "Si 2.394 2.265 -0.206", "N -0.878 -0.272 -0.695", "Si -2.372 0.582 -1.273", "F 1.116 -2.989 0.771", "O 0.999 -0.750 -2.700", "O -1.383 -2.914 0.090", "O 2.079 -3.011 -1.646", "H 1.190 -1.532 0.954", "H -1.800 0.010 2.073", "H -1.510 3.411 2.079", "H -2.570 1.959 3.707", "H -0.188 2.368 3.785", "H 0.104 2.753 0.061", "H 2.855 1.391 -1.315", "H 3.295 2.039 0.951", "H 2.486 3.681 -0.631", "H -0.195 -0.408 -1.492", "H -2.595 0.149 -2.667", "H -2.112 2.031 -1.187", "H -3.473 0.164 -0.386", "H -0.448 -3.052 0.412", "H 1.422 -1.578 -2.350", "H -1.144 -1.259 -0.418", "H 1.700 -0.080 -2.672", "H -1.941 -2.978 0.880", "H 1.714 -3.062 -0.719", "H 1.773 -3.817 -2.088"], "saddle 1": ["O -0.626 -1.469 0.845", "Si -0.428 0.133 0.537", "N -1.505 1.026 -0.429", "Si -2.741 2.090 0.163", "N 1.332 0.572 0.219", "Si 1.868 1.056 -1.462", "N -0.658 0.754 2.133", "Si -1.220 -0.085 3.536", "F 0.122 -0.797 -1.530", "O 2.867 -1.713 0.738", "O -1.199 -0.443 -3.783", "O 1.645 -2.933 -1.380", "H -0.582 -2.038 0.062", "H -1.494 0.865 -1.434", "H -3.701 1.410 1.069", "H -2.179 3.253 0.896", "H -3.479 2.588 -1.025", "H 1.910 -0.271 0.495", "H 2.565 -0.062 -2.115", "H 2.866 2.117 -1.171", "H 0.770 1.658 -2.229", "H -0.408 1.730 2.293", "H -1.408 0.921 4.611", "H -0.263 -1.114 4.023", "H -2.514 -0.770 3.287", "H -0.688 -0.583 -2.948", "H 2.607 -2.165 1.555", "H 1.613 1.298 0.893", "H -0.844 0.379 -4.150", "H 2.493 -2.265 0.005", "H 1.069 -2.140 -1.539", "H 2.209 -3.004 -2.165"], "intermediate 1": ["O 0.905 0.398 0.699", "Si -0.674 0.075 0.230", "N -0.934 -1.219 -0.894", "Si -1.031 -1.068 -2.611", "N -0.640 -1.262 1.772", "Si 0.155 -0.702 3.293", "N -1.981 0.918 0.992", "Si -2.733 2.359 0.407", "F -0.637 1.229 -1.047", "O 3.136 -0.137 -2.289", "O 2.639 -1.621 -0.012", "O 2.489 2.077 -0.775", "H 1.381 1.092 0.180", "H -1.049 -2.168 -0.545", "H -2.153 -0.211 -3.073", "H 0.213 -0.535 -3.228", "H -1.251 -2.435 -3.153", "H -1.594 -1.596 1.955", "H -0.422 -1.496 4.403", "H -0.145 0.727 3.496", "H 1.599 -0.970 3.178", "H -2.408 0.535 1.832", "H -3.375 2.203 -0.924", "H -3.800 2.713 1.382", "H -1.800 3.513 0.317", "H -0.137 -2.094 1.440", "H 2.404 -0.302 -2.903", "H 2.978 -0.762 -1.538", "H 2.101 -2.407 -0.190", "H 1.999 -0.949 0.327", "H 2.748 1.363 -1.409", "H 2.017 2.732 -1.312"], "intermediate 2": ["O -0.647 0.959 -1.038", "Si 0.683 0.319 -0.212", "N 1.852 1.387 0.489", "Si 3.252 2.033 -0.292", "N 0.794 -1.413 -0.024", "Si 2.115 -2.358 -0.652", "N -0.474 0.462 1.412", "Si -1.399 1.994 1.638", "F 1.610 0.239 -1.667", "O -2.664 -1.481 1.327", "O -3.032 -0.393 -1.168", "O -1.332 -2.564 -1.793", "H -0.460 1.168 -1.965", "H 1.743 1.682 1.457", "H 4.250 1.006 -0.687", "H 2.928 2.829 -1.504", "H 3.905 2.942 0.688", "H -0.641 -2.168 -1.220", "H 3.445 -1.747 -0.404", "H 1.985 -2.603 -2.109", "H 2.071 -3.671 0.044", "H -1.173 -0.310 1.403", "H -0.585 3.128 1.164", "H -1.663 2.133 3.089", "H -2.669 1.873 0.901", "H 0.106 0.270 2.238", "H 0.387 -1.814 0.821", "H -2.964 -1.120 0.460", "H -2.243 0.201 -1.147", "H -3.773 0.144 -1.483", "H -3.341 -1.206 1.962", "H -2.067 -1.923 -1.726"], "saddle 2": ["O -0.323 1.326 -1.304", "Si 0.883 0.486 -0.597", "N 1.965 1.387 0.378", "Si 3.582 1.858 -0.028", "N 0.664 -1.215 -0.332", "Si 1.797 -2.418 -0.906", "N -0.610 0.627 1.479", "Si -1.350 2.196 1.739", "F 1.914 0.326 -1.899", "O -2.873 0.492 -1.548", "O -1.915 -2.050 -1.298", "O -2.805 -1.528 1.286", "H -1.264 1.015 -1.319", "H 1.659 1.686 1.299", "H 4.467 0.697 -0.301", "H 3.642 2.748 -1.216", "H 4.121 2.598 1.141", "H -0.973 -1.806 -1.123", "H 3.209 -2.098 -0.578", "H 1.683 -2.585 -2.374", "H 1.433 -3.695 -0.243", "H -1.321 -0.113 1.380", "H -0.309 3.242 1.610", "H -1.965 2.321 3.088", "H -2.405 2.386 0.721", "H 0.002 0.336 2.246", "H 0.258 -1.463 0.570", "H -3.400 0.664 -0.753", "H -2.688 -0.475 -1.527", "H -1.900 -2.820 -1.886", "H -2.557 -1.870 0.400", "H -2.617 -2.257 1.896"], "the products' complex": ["O -1.130 0.252 -1.050", "Si 0.489 0.055 -1.005", "N 1.132 -1.137 -2.040", "Si 2.232 -0.989 -3.375", "N 1.009 -0.200 0.591", "Si 2.332 -1.179 1.138", "N -2.290 -0.806 1.119", "Si -1.584 -2.383 1.405", "F 1.079 1.436 -1.629", "O -0.660 3.581 1.022", "O -2.184 2.786 -1.110", "O -0.689 1.308 2.558", "H -1.645 -0.155 -0.264", "H 0.785 -2.085 -1.879", "H 2.641 -2.358 -3.772", "H 3.429 -0.203 -2.984", "H 1.620 -0.314 -4.550", "H -1.190 3.356 0.217", "H 2.089 -2.628 0.914", "H 2.490 -0.941 2.594", "H 3.599 -0.830 0.446", "H -1.989 -0.078 1.778", "H -2.637 -3.360 1.780", "H -0.580 -2.287 2.490", "H -0.917 -2.876 0.174", "H -3.308 -0.783 1.042", "H 0.504 0.309 1.330", "H 0.240 3.732 0.694", "H -1.973 3.215 -1.954", "H -1.825 1.871 -1.189", "H -0.672 2.160 2.055", "H -0.395 1.531 3.453"], "saddle 3": ["O 0.868 0.267 1.908", "Si 0.309 -0.133 0.424", "N 1.264 -0.288 -0.977", "Si 1.826 -1.771 -1.675", "N -0.146 -1.781 0.760", "Si 0.252 -2.732 2.145", "N -1.378 0.567 0.137", "Si -2.746 -0.158 1.088", "F 0.686 2.063 -0.037", "O 0.050 2.659 -2.502", "O -1.766 0.622 -2.642", "O 1.836 2.863 2.112", "H 1.263 1.153 2.072", "H 1.587 0.572 -1.416", "H 2.669 -1.403 -2.841", "H 0.712 -2.631 -2.151", "H 2.643 -2.579 -0.735", "H -0.628 -2.293 0.021", "H -0.216 -4.117 1.883", "H -0.405 -2.245 3.386", "H 1.714 -2.772 2.407", "H -1.584 0.495 -0.897", "H -3.122 -1.426 0.441", "H -2.302 -0.326 2.482", "H -3.846 0.826 0.997", "H -1.310 1.583 0.292", "H -0.344 3.543 -2.536", "H 0.302 2.516 -1.550", "H -1.336 -0.131 -3.076", "H -1.117 1.368 -2.716", "H 2.796 2.932 2.001", "H 1.469 2.759 1.194"]}, "run_times": ["search by a learned potential (OrbMol-v2) plus a model of solvation (32 atoms): 1,015 s on 32 vCPUs (AMD EPYC).", "convergence of saddles, with the descents to their ends, by B3LYP-D4 in C-PCM water, in PySCF, 5 runs (32 atoms): 707 to 1,134 s each on 16 vCPUs (AMD EPYC).", "relaxation of the lowest candidates by B3LYP-D4 in C-PCM water, in PySCF, 4 runs (32 atoms): 447 to 1,087 s each on 16 vCPUs (AMD EPYC).", "vibrations by B3LYP-D4 in C-PCM water, in PySCF, 7 runs (32 atoms): 792 to 1,022 s each on 32 vCPUs (AMD EPYC, Intel Xeon).", "def2-TZVPD single points in PySCF, in four functionals in SMD water, and in ωB97M-V also in C-PCM and a vacuum, 9 runs (32 atoms): 608 to 817 s each on 8 vCPUs (AMD EPYC, Intel Xeon).", "search by a learned potential (OrbMol-v2) plus a model of solvation, 4 runs (11 to 21 atoms): 125 to 337 s each on 16 vCPUs (AMD EPYC).", "relaxation of the lowest candidates by B3LYP-D4 in C-PCM water, in PySCF (21 atoms): 268 s on 8 vCPUs (AMD EPYC).", "vibrations by B3LYP-D4 in C-PCM water, in PySCF, 2 runs (16 to 21 atoms): 175 to 590 s each on 16 vCPUs (AMD EPYC).", "relaxation of the lowest candidates by B3LYP-D4 in C-PCM water, in PySCF, 8 runs (2 to 16 atoms): 12 to 262 s each on 4 vCPUs (AMD EPYC, Intel Xeon).", "vibrations by B3LYP-D4 in C-PCM water, in PySCF, 4 runs (2 to 11 atoms): 7 to 113 s each on 4 vCPUs (AMD EPYC, Intel Xeon).", "def2-TZVPD single points in PySCF, in four functionals in SMD water, and in ωB97M-V also in C-PCM and a vacuum, 6 runs (2 to 21 atoms): 11 to 274 s each on 4 vCPUs (AMD EPYC, Intel Xeon).", "search by a learned potential (OrbMol-v2) plus a model of solvation, 2 runs (2 to 7 atoms): 11 to 22 s each on 4 vCPUs (AMD EPYC)."]}